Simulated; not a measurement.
{"formula": "C16H18Au2Cl2S2", "space_group": "P2_1/c", "property": "orbital make-up of the electronic states", "method": {"name": "r²SCAN+rVV10, with Löwdin's projections of the states", "program": "our DFT code", "known_error": "In our tests on 61 crystals, our DFT code and VASP agreed within 0.05 eV on a centre and 1 point on a share nine times in ten, but another choice of orbitals often changes a share by 10 to 60% of itself, and typically moves a centre by 0.1 eV, or by 0.3 for an early metal's d and 0.7 for a metal's p."}, "notes": ["Our DFT code projects the states on free atoms' orbitals, made orthogonal by Löwdin's method, and our own script averages over energy, so counts and shares are approximate.", "A shell's centre is the mean energy of the middle 80% of its filled states, over all its element's atoms, and its marks are the means around their 10% and 90% points. Its count includes its share of the bonds, so a formally empty shell has one too.", "Energies are from the valence-band top, and states are counted down to −12 eV, or −17 for C 2p, S 3p and Cl 3p. A shell may have gaps between its marks, so its centre is a mean and needn't be a level. Weight in a distant band can pull a mark far out, and the centre too.", "The shares of the highest filled and the lowest empty state are means over any states that are degenerate with them. Those within 0.3 eV can differ, since a flatter band nearby can outweigh that state.", "The rest of the states lies in shells that aren't named, such as most elements' outer s, or in no orbital, as between the atoms. Most metals' empty p shells aren't projected on, so their neighbours' counts and shares take in part of that weight.", "These states are calculated without spin–orbit coupling, which would split Au 5d.", "The remaining notes are on the crystal's structure and ground state.", "In a crystal of molecules, the gap in r²SCAN+rVV10 was typically 35 to 45% narrower than by G₀W₀ in our tests."], "caution": "The crystal's structure or ground state is in some doubt; see the notes after the results.", "structure": {"cell": {"a": 12.07, "b": 8.974, "c": 8.881, "beta": 110.92}, "sites": [["Au", "4e", 0.1858, 0.0241, 0.1274], ["C", "4e", 0.0382, 0.5511, 0.0672], ["C", "4e", 0.0654, 0.0248, 0.7289], ["C", "4e", 0.2865, 0.6213, 0.3746], ["C", "4e", 0.3484, 0.7507, 0.9455], ["C", "4e", 0.3356, 0.5171, 0.3006], ["C", "4e", 0.4618, 0.7281, 0.9444], ["C", "4e", 0.4481, 0.5435, 0.2969], ["C", "4e", 0.5113, 0.6699, 0.3688], ["H", "4e", 0.0161, 0.5498, 0.7487], ["H", "4e", 0.0088, 0.1559, 0.435], ["H", "4e", 0.1204, 0.5771, 0.0472], ["H", "4e", 0.1153, 0.1282, 0.7407], ["H", "4e", 0.3091, 0.6704, 1.0027], ["H", "4e", 0.289, 0.0844, 0.7488], ["H", "4e", 0.5124, 0.6316, 1.0044], ["H", "4e", 0.4, 0.1879, 0.1322], ["H", "4e", 0.4875, 0.4624, 0.2409], ["S", "4e", 0.1447, 0.5996, 0.3929], ["Cl", "4e", 0.232, 0.1351, 0.3737]], "relaxed_in": "r²SCAN+rVV10", "starting_structure": "a measured one from the Crystallography Open Database"}, "values": {"filled_shells": {"Au 5d": {"electrons_per_atom": 9.6, "centre_eV": -2.04, "lower_mark_eV": -4.0, "upper_mark_eV": -0.8}, "C 2p": {"electrons_per_atom": 3.1, "centre_eV": null, "lower_mark_eV": null, "upper_mark_eV": -0.9}, "H 1s": {"electrons_per_atom": 0.7, "centre_eV": -5.21, "lower_mark_eV": -9.7, "upper_mark_eV": -2.6}, "S 3p": {"electrons_per_atom": 4.0, "centre_eV": null, "lower_mark_eV": null, "upper_mark_eV": -0.7}, "Cl 3p": {"electrons_per_atom": 5.6, "centre_eV": -1.74, "lower_mark_eV": -3.9, "upper_mark_eV": -0.5}}, "shares_within_0.3_eV_of_the_valence_band_top_percent": {"C 2p": 61, "S 3p": 16, "Au 5d": 7, "Cl 3p": 4, "H 1s": 1, "the rest": 11}, "shares_within_0.3_eV_of_the_conduction_band_bottom_percent": {"C 2p": 48, "S 3p": 7, "Cl 3p": 5, "Au 5d": 4, "H 1s": 3, "the rest": 33}, "shares_of_the_highest_filled_state_percent": {"C 2p": 61, "S 3p": 16, "Au 5d": 7, "Cl 3p": 6, "the rest": 9}, "shares_of_the_lowest_empty_state_percent": {"C 2p": 46, "S 3p": 7, "Cl 3p": 6, "Au 5d": 5, "H 1s": 3, "the rest": 34}}, "ground_state": {"method": "r²SCAN+rVV10", "program": "our DFT code", "energy_above_hull_meV_per_atom": 117, "magnetic_order": "none"}, "notes_on_the_results": {"notes": ["Part of C 2p lies far down, among the s bands, which pull its lower mark down to −10.8 eV, and can pull its centre too, which comes out at −4.77 eV, so neither is given as a value.", "Part of S 3p lies far down, among the s bands, which pull its lower mark down to −8.6 eV, and can pull its centre too, which comes out at −3.91 eV, so neither is given as a value.", "The remaining notes are on the crystal's structure and ground state.", "The crystal's relaxation moved far from the starting structure.", "Its volume ends 6% smaller and its cell's b ends 8% shorter than in the measured structure from which it began. The calculation leaves out thermal and zero-point expansion."]}, "run_times": {"this_property": ["Our DFT code, r²SCAN+rVV10 single point with density of states (80 atoms, 3×3×3 k-mesh, 245-point k-mesh for the density of states): 2.8 min on 16 vCPUs (Intel Xeon)."]}}